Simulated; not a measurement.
{"series": "Core levels of the products of the adsorption of single atoms on β-Si₃N₄(0001) with 6.0 NH₂ and 6.0 NH per nm²", "what_changes": "the element", "about": "These values are gathered from the members' own records, and the series may have further members that aren't given here. A pair of members is compared in the methods that have both. The methods disagree on it if two put it in opposite orders, each by more than any stated margin, and it's otherwise too close to tell if one is within that margin. Signs are counted likewise. A percentage is null where the mean size is within the margin. Agreement between methods doesn't show that they're right.", "quantities": [{"quantity": "shift from the substrate's own line, of a surface atom that the species has changed, in eV", "methods_and_checks": ["Plane-wave PAW DFT in VASP 6.6.1, as the difference of total energies with and without a core hole, corrected on a surface for the hole's periodic images. Each functional takes the same structure, which r²SCAN+rVV10 in our DFT code relaxed, mostly from a learned potential's proposal. Each element's binding energies are tied to one measured line, so the functionals' agreement on their size shows little, and it's their changes between members that test them. The runs have a frozen core, and on our test molecules r²SCAN's 2p shifts of Al, Si, P and S were on average 6 to 7% larger than all-electron PySCF's, by up to 0.6 eV, and some metals' were off by as large a share or more. A small shift whose initial- and final-state parts nearly cancel can be off by a larger one. A member with unlike atoms of an element gives the sort that its note names. Unless the quantity names an element, that atom can be of another element from one member to the next, as the one that binds comes first. Outside metals each face has its own zero, its vacuum level, so a change of binding energy between faces includes that of their potentials, and spectra wouldn't show it as it stands. Members can differ in their site and coverage, and their own records have the known errors."], "members": [{"member": "N", "note": "1s of surface N bonded to H and Si, and to N of the species; its sort is unchecked against measurements", "r²SCAN": 2.88, "HSE06": 2.89, "PBEsol": 2.82}, {"member": "O", "note": "2p3/2 of surface Si bonded to 3 N, and to O of the species; its sort is unchecked against measurements", "r²SCAN": 0.39, "HSE06": 0.4, "PBEsol": 0.37}, {"member": "S", "note": "2p3/2 of surface Si bonded to 3 N, and to S of the species; its sort is unchecked against measurements", "r²SCAN": 0.15, "HSE06": 0.19, "PBEsol": 0.15}], "agreement": {"margin": 0.1, "all methods": {"on_each_member's_sign": {"agree": 3, "disagree": 0}, "on_each_pair's_order": {"agree": 3, "disagree": 0}}, "HSE06 against r²SCAN": {"on_each_member's_sign": {"agree": 3, "disagree": 0}, "on_each_pair's_order": {"agree": 3, "disagree": 0}, "mean_difference": 0.02, "mean_absolute_difference_as_percent_of_the_mean_size": 1.8, "mean_absolute_difference_in_changes_between_members_as_percent_of_their_mean_size": 1.1}, "PBEsol against r²SCAN": {"on_each_member's_sign": {"agree": 3, "disagree": 0}, "on_each_pair's_order": {"agree": 3, "disagree": 0}, "mean_difference": -0.0267, "mean_absolute_difference_as_percent_of_the_mean_size": 2.3, "mean_absolute_difference_in_changes_between_members_as_percent_of_their_mean_size": 2.2}}}]}